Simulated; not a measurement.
{"formula": "PtSe2", "space_group": "Pbca", "property": "one free layer's structure and bands, and the energy to peel it off the crystal", "method": {"name": "r²SCAN+rVV10, with HSE06 for the gap that is marked so", "program": "dft", "known_error": "In our tests its exfoliation energies lay within the wide scatter of measurements for three crystals and 35% under the one measurement for a fourth, the gaps of 11 monolayers were on average a fifth narrower than tunnelling spectra give on a substrate (which itself narrows them), and the ionisation energies of three dichalcogenides were within 0.15 eV of the usual values on a substrate, so that with the narrow gaps their affinities came out 0.4 to 0.6 eV too large, while wide-gap BN's ionisation energy was 1.5 eV too small. Those tests were all without HSE06."}, "notes": ["X lies along the layer's a, and Y along its b.", "The layer's other figures leave out spin–orbit coupling.", "The layer was relaxed with about 14 Å of vacuum between its images, keeping its symmetry, and wasn't tested for distortions or unstable vibrations. Its cell is converged to about 0.3% by its stress, with any steps made between relaxations in fixed cells.", "The space group and the ground state are the bulk crystal's, as are the sizes of the errors in the later notes, though their warnings about the method hold for the layer too."], "caution": "Some of these results are doubtful; see the notes after them.", "structure": {"free_layer": {"layer_group_in_its_standard_setting": "p2_1/b11", "cell": {"a": 5.649, "b": 5.834, "gamma": 90.0}, "columns": ["element", "x", "y", "height_Å"], "atoms": [["Pt", 0.0, 0.0, 0.0], ["Pt", 0.5, 0.5, 0.0], ["Se", 0.1101, 0.3794, -0.759], ["Se", 0.3899, 0.8794, -0.759], ["Se", 0.6101, 0.1206, 0.759], ["Se", 0.8899, 0.6206, 0.759]], "relaxed_in": "r²SCAN+rVV10"}, "bulk_crystal": {"cell": {"a": 5.708, "b": 5.856, "c": 8.227}, "sites": [["Pt", "4a", 0, 0, 0], ["Se", "8c", 0.1124, 0.1207, 0.4099]], "relaxed_in": "r²SCAN+rVV10", "starting_structure": "a calculated one from the Alexandria database"}}, "values": {"exfoliation_energy_meV_per_Å2": 23.8, "exfoliation_energy_meV_per_atom": 132, "layer_band_gap_eV": 1.84, "layer_gap_is_direct": null, "layer_least_direct_gap_eV": 1.93, "layer_least_direct_gap_at": "a point 0.8 of the way from Γ to X", "layer_band_gap_hse06_eV": 2.49, "layer_band_gap_with_spin_orbit_eV": 1.78, "layer_ionisation_energy_eV": 5.69, "layer_electron_affinity_eV": 3.85, "layer_magnetic_order": "none", "layer_thickness_between_outermost_nuclei_Å": 1.52, "layer_strain_when_freed_percent": {"least": -1.0, "greatest": -0.4}, "layer_spacing_in_the_crystal_Å": 4.11, "shortest_contact_between_layers_Å": 3.5}, "ground_state": {"method": "r²SCAN+rVV10", "program": "dft", "energy_above_hull_meV_per_atom": 133, "magnetic_order": "none"}, "notes_on_the_results": {"notes": ["The layer's gap comes out indirect, with its valence top at a point 0.8 of the way from Γ to X and its conduction bottom at a point 0.6 of the way from Γ to Y, but by under 0.1 eV, too little for the method to settle.", "In HSE06, by the DFT code, at the same positions and without spin–orbit coupling, the layer's gap is 2.49 eV, indirect by 0.12 eV. The crystal's gap in HSE06 is 1.55 eV.", "In the DFT code's r²SCAN+rVV10, the layer's gap is 1.78 eV with spin–orbit coupling and 1.84 eV without.", "The shortest contact between the crystal's layers is Pt–Se, which may be partly a chemical bond, unlike those in the van der Waals crystals of our tests.", "The remaining notes are on the crystal's structure and ground state.", "The crystal lies 133 meV per atom above another structure of this formula, a measured one (COD 1539198) in space group P-3m1.", "At its size, the gap in r²SCAN+rVV10 is typically 20 to 40% too narrow, by our tests, and can be under half the real one."]}, "run_times": {"this_property": ["r²SCAN+rVV10 single point, 5 runs: from 9 s (6 atoms, 12 k-points, cell with vacuum) to 40 s (12 atoms, 180 k-points) on 4 vCPUs (AMD EPYC), summing to 93 s.", "r²SCAN+rVV10 single point, 4 runs (12 atoms, 180 k-points): 15 to 25 s each on 16 vCPUs (AMD EPYC), summing to 80 s.", "r²SCAN+rVV10 relaxation in a fixed cell, 4 runs (6 atoms, 36 k-points, cell with vacuum): from 6 s (5 steps) to 12 s (6 steps) on 16 vCPUs (AMD EPYC), summing to 39 s.", "r²SCAN+rVV10 single point with band energies, 4 runs (6 atoms, 16 k-points, cell with vacuum): from 7 s (bands at 58 k-points) to 11 s (bands at 56 k-points) on 16 vCPUs (AMD EPYC), summing to 37 s.", "r²SCAN+rVV10 single point with band energies, 4 runs (6 atoms, 16 k-points, cell with vacuum): from 12 s (bands at 15 k-points) to 21 s (bands at 42 k-points) on 4 vCPUs (AMD EPYC), summing to 64 s.", "HSE06 single point with band energies (6 atoms, 18 k-points, bands at 8 k-points): 19 s on 16 vCPUs (AMD EPYC).", "HSE06 single point with band energies (12 atoms, 64 k-points, bands at 4 k-points): 58 s on 16 vCPUs (AMD EPYC).", "r²SCAN+rVV10+SOC single point with band energies (6 atoms, 12 k-points, bands at 17 k-points, cell with vacuum): 11 s on 16 vCPUs (AMD EPYC).", "Together these used 76 vCPU-minutes."]}}